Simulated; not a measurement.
{"formula": "Ca6Sn2Ge", "space_group": "P-62m", "property": "lattice thermal conductivity", "of": {"temperature_K": 300}, "method": {"name": "the phonons' Boltzmann equation with three-phonon, four-phonon and isotope scattering but none by electrons, and wave-like tunnelling between branches, on forces from r²SCAN", "program": "The DFT code, phono3py 4.13 and FourPhonon 1.3, with our own scripts for the force constants", "known_error": "In our test of r²SCAN near 300 K on 44 crystals that are bonded in three dimensions, it lay typically 13% above single crystals' measured values and 50% above polycrystals', and one in ten was off by a factor of 2. None of those was a metal or a magnet, or held hydrogen."}, "notes": ["Sn and Ge are ordered here on sites with like surroundings, over which a real sample may mix them at random. The conductivity is the ordered model's. Scattering by disorder is left out, so the disordered alloy's may be several times lower, above all where it mixes unlike masses.", "The conductivity is a mean over directions, for the perfect lattice as it is at 0 K, whether or not that survives to this temperature.", "The force constants were fitted to the forces in 100 randomly displaced supercells, without the long-range forces of Born charges, which need a gap.", "In r²SCAN the crystal has no gap, or one of under 0.1 eV. Heat that electrons carry, which is most of a good metal's, is left out, and so is their scattering of phonons. In our test, InAs, InSb and black phosphorus, whose calculated gaps are under 0.1 eV, came within 13% of their measured conductivities. Cu, TiC and θ-TaN came within 15% of the lattice's part in published calculations that have that scattering, but W was 4 times as high. Al was about 2 to 3.5 times as high as published even without it. TiN, HfN, TaC and NbC, which were checked for their high values, were 4 to 9 times as high as published lattice parts.", "The strongest bonds set the cubic forces' share, which says little of a loosely held atom.", "The carriers' medians are weighted by the heat that each mode carries, and that of the free path needn't be the product of the other two. These medians follow whichever modes still carry the heat, so more scattering can raise them.", "Branches are counted from the lowest at each wavevector.", "The phonons' mesh has 1,215 wavevectors, and a listed mode's share of the heat is that of all its equivalent wavevectors together. The modes nearest Γ also stand for the longer waves that the mesh misses, so their shares, and those of the lowest frequencies, depend on the mesh.", "Tunnelling between branches is in the conductivity, and is left out of the shares of the heat and of the medians.", "An element's sites are numbered in the order in which the structure lists them.", "The heat capacity and the diffusivity too are the vibrations' alone.", "The supercells' electrons are smeared by 0.2 eV, which weakens any anomaly that comes from the Fermi surface.", "Wavevectors q are in the reciprocal axes of the conventional cell.", "The values leave out spin–orbit coupling."], "caution": "The crystal's structure or ground state is in some doubt; see the notes after the results.", "structure": {"cell": {"a": 8.243, "c": 4.709}, "sites": [["Ca", "3f", 0.2473, 0, 0], ["Ca", "3g", 0.5864, 0, 0.5], ["Sn", "2c", "1/3", "2/3", 0], ["Ge", "1b", 0, 0, 0.5]], "relaxed_in": "r²SCAN", "starting_structure": "a calculated one from the Alexandria database"}, "values": {"conductivity_W_per_m_K": 1.4, "conductivity_by_axis_W_per_m_K": {"a": 1.3, "b": 1.3, "c": 1.5}, "isotopically_pure_conductivity_W_per_m_K": 1.4, "conductivity_in_100_nm_grains_W_per_m_K": 1.1, "conductivity_by_axis_within_one_100_nm_grain_W_per_m_K": {"a": 1.0, "b": 1.0, "c": 1.2}, "frequency_below_which_heat_is_carried_in_100_nm_grains_cm-1": {"50%": 53, "90%": 134}, "percent_of_heat_by_the_lowest_three_branches_in_100_nm_grains": 61, "lattice_thermal_diffusivity_mm2_per_s": 1.0, "isochoric_heat_capacity_MJ_per_m3_K": 1.3, "heat_carriers": {"median_free_path_nm": 17, "median_speed_km_per_s": 2.5, "median_lifetime_ps": 5.7, "percent_of_heat_capacity_that_carries_half_the_heat": 0.95}, "frequency_below_which_heat_is_carried_cm-1": {"50%": 43, "90%": 116}, "percent_of_heat_by_frequency_cm-1": {"0 to 20": 14, "20 to 40": 29, "40 to 60": 23, "60 to 80": 12, "80 to 100": 10, "100 to 120": 3, "120 to 140": 2, "140 to 160": 3, "over 160": 4}, "percent_of_heat_by_branch": {"1": 23, "2": 19, "3": 27, "4": 5, "5": 4, "6": 4, "7 to 27": 18}, "modes_that_carry_the_most_heat": [{"branch": 3, "at": "q = (1/9, 0, 0)", "equivalent_wavevectors": 6, "frequency_cm-1": 23, "speed_km_per_s": 4.4, "lifetime_ps": 31, "percent_of_heat": 6.5}, {"branch": 3, "at": "q = (1/9, 0, 1/15)", "equivalent_wavevectors": 12, "frequency_cm-1": 32, "speed_km_per_s": 4.4, "lifetime_ps": 12, "percent_of_heat": 4.3}, {"branch": 3, "at": "q = (0, 0, 1/15)", "equivalent_wavevectors": 2, "frequency_cm-1": 21, "speed_km_per_s": 4.3, "lifetime_ps": 60, "percent_of_heat": 4.0}, {"branch": 1, "at": "q = (1/9, 0, 1/15)", "equivalent_wavevectors": 12, "frequency_cm-1": 18, "speed_km_per_s": 2.5, "lifetime_ps": 34, "percent_of_heat": 4.0}, {"branch": 1, "at": "q = (1/9, 0, 0)", "equivalent_wavevectors": 6, "frequency_cm-1": 14, "speed_km_per_s": 2.7, "lifetime_ps": 41, "percent_of_heat": 3.2}, {"branch": 2, "at": "q = (1/9, 0, 1/15)", "equivalent_wavevectors": 12, "frequency_cm-1": 20, "speed_km_per_s": 2.8, "lifetime_ps": 18, "percent_of_heat": 2.5}, {"branch": 2, "at": "q = (1/9, 0, 0)", "equivalent_wavevectors": 6, "frequency_cm-1": 16, "speed_km_per_s": 3.0, "lifetime_ps": 23, "percent_of_heat": 2.2}, {"branch": 3, "at": "q = (1/9, 1/9, 0)", "equivalent_wavevectors": 6, "frequency_cm-1": 40, "speed_km_per_s": 4.3, "lifetime_ps": 13, "percent_of_heat": 1.9}], "heat_capacity_weighted_anharmonic_linewidth_percent_of_frequency": 2.5, "cubic_forces_at_classical_thermal_displacements_percent_of_harmonic": 18, "four_phonon_percent_of_heat_carrying_phonons_scattering": 7, "tunnelling_percent_of_conductivity": 9}, "ground_state": {"method": "r²SCAN", "program": "dft", "energy_above_hull_meV_per_atom": 34, "magnetic_order": "none"}, "notes_on_the_results": {"notes": ["The conductivity would be 8% higher without four-phonon scattering, and unchanged in the relaxation-time approximation.", "Our own correction for the longest sound waves, which phono3py's mesh samples poorly, gives 11% of the conductivity.", "The grains' walls are taken to scatter every phonon. The conductivity in grains includes 0.13 W/(m K) of tunnelling, which was calculated again with the walls' scattering added to the modes' widths. The values by axis within one grain include tunnelling.", "Tunnelling isn't calculated again for the mean values without four-phonon scattering and with one isotope of each element, but is held at 0.13 W/(m K).", "By the fitted force constants, the lowest optical mode at Γ is 61 cm⁻¹, moving the atoms mostly along c, with 100% of its kinetic energy on Sn; and the lowest mode of the waves that double the cell, at A, is 52 cm⁻¹, with 65% of its kinetic energy on Ca (34% on Ca2 and 31% on Ca1) and 35% on Ge. A mode can be low because its atoms are heavy, so these shares needn't show which atom is held most loosely.", "A separate calculation of its harmonic spectrum, by frozen waves, found no imaginary mode at its own wavevectors.", "The remaining notes are on the crystal's structure and ground state.", "In r²SCAN, a gap as narrow as this crystal's is often half the real one, or less."]}, "run_times": {"this_property": ["Drawing of randomly displaced supercells: 3 s on 4 vCPUs (AMD EPYC).", "r²SCAN single point, 104 runs: from 13 s (27 atoms, 18 k-points) to 70 s (45 atoms, 36 k-points) on 16 vCPUs (AMD EPYC), summing to 49 min.", "phono3py and FourPhonon, phonon Boltzmann transport with three-phonon scattering and randomly sampled four-phonon processes, after a fit of force constants to given forces (9 atoms, 1,215 three-phonon q-points): 3.6 min on 16 vCPUs (AMD EPYC).", "Together these used 14 vCPU-hours."]}}